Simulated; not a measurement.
{"formula": "Ti(PO4)F", "space_group": "C2/c", "property": "Seebeck coefficient against doping and temperature", "of": {"carriers": "holes"}, "method": {"name": "Boltzmann equation at a constant relaxation time, on HSE06's bands with spin–orbit coupling, as our own script fitted them to its levels and r²SCAN's", "program": "The DFT code and BoltzTraP2 26.3.1", "known_error": "In our only tests with gaps over 1 eV in r²SCAN, on three oxides and TiCoSb, whose gaps reach 2.2 eV, it fell short of all 14 measured coefficients, typically by a third."}, "notes": ["BoltzTraP2 interpolated the bands from 215 k-points that symmetry leaves distinct, and misses further points near the edges by about 2 meV.", "Each mass is that of one parabolic band with as many holes and the same conductivity or Seebeck coefficient.", "The values without an axis are for grains of all orientations side by side. In so low a symmetry the axes are the conductivity's principal ones, which are found anew at each doping and temperature.", "While one sign of carrier conducts, the coefficient depends on how the relaxation time changes with energy, and not on its length. The second set of values has scattering in proportion to the density of states, which in doped crystals missed measurements by more, nearly always falling short, and sometimes had the wrong sign.", "Doping only moves the Fermi level in the static crystal's bands, which is crude at 10²¹ per cm³. Phonon drag and polarons are left out, and whether the crystal can be so doped or so heated isn't calculated.", "The remaining notes are on the crystal's structure and ground state.", "In a wide-gap oxide of Ti, V, Nb, Ta, Mo or W, the gap in r²SCAN is typically 0 to 15% below the measured edge of absorption, by our tests."], "caution": "Some of these results are doubtful; see the notes after them.", "values": {"net_doping_per_cm3": [1e+18, 1e+19, 1e+20, 1e+21], "seebeck_coefficient_microvolt_per_K": {"300 K": [748, 549, 353, 169], "600 K": [818, 620, 422, 225], "900 K": [857, 659, 461, 264]}, "seebeck_coefficient_with_scattering_by_density_of_states_microvolt_per_K": {"300 K": [673, 475, 281, 123], "600 K": [783, 584, 387, 200], "900 K": [831, 632, 434, 240]}, "seebeck_coefficient_by_axis_microvolt_per_K": {"best conducting": {"300 K": [762, 564, 368, 179], "600 K": [824, 626, 427, 229], "900 K": [858, 660, 462, 264]}, "second": {"300 K": [731, 533, 337, 159], "600 K": [808, 610, 412, 217], "900 K": [849, 651, 452, 256]}, "third": {"300 K": [752, 554, 356, 163], "600 K": [824, 626, 428, 233], "900 K": [875, 677, 479, 283]}}, "conductivity_over_relaxation_time_1e18_per_ohm_m_s": {"300 K": [0.0059, 0.059, 0.59, 5.6], "600 K": [0.0048, 0.048, 0.48, 4.6], "900 K": [0.0041, 0.041, 0.41, 4.0]}, "conductivity_over_relaxation_time_by_axis_1e18_per_ohm_m_s": {"best conducting": {"300 K": [0.0078, 0.079, 0.79, 7.9], "600 K": [0.007, 0.07, 0.7, 6.8], "900 K": [0.006, 0.06, 0.6, 5.9]}, "second": {"300 K": [0.0076, 0.076, 0.75, 6.6], "600 K": [0.0056, 0.056, 0.56, 5.2], "900 K": [0.0046, 0.046, 0.46, 4.4]}, "third": {"300 K": [0.0023, 0.023, 0.23, 2.2], "600 K": [0.0019, 0.019, 0.19, 1.9], "900 K": [0.0017, 0.017, 0.17, 1.7]}}, "fermi_level_below_the_valence_band_top_eV": {"300 K": [-0.16, -0.1, -0.04, 0.04], "600 K": [-0.38, -0.26, -0.14, -0.01], "900 K": [-0.61, -0.43, -0.25, -0.07]}, "conductivity_mass_in_electron_masses": {"300 K": [4.8, 4.8, 4.8, 5.1], "600 K": [5.8, 5.8, 5.8, 6.1], "900 K": [6.8, 6.8, 6.9, 7.1]}, "seebeck_mass_in_electron_masses": {"300 K": [7.2, 7.2, 7.2, 7.3], "600 K": [6.2, 6.2, 6.2, 5.9], "900 K": [5.6, 5.6, 5.6, 5.5]}, "highest_power_factor_over_relaxation_time_1e10_W_per_m_K2_s": {"300 K": 16, "600 K": 23, "900 K": 28}, "doping_at_that_power_factor_per_cm3": {"300 K": 1e+21, "600 K": 1e+21, "900 K": 1e+21}, "seebeck_coefficient_at_that_power_factor_microvolt_per_K": {"300 K": 169, "600 K": 225, "900 K": 264}, "gap_of_these_bands_eV": 4.3}, "structure": {"cell": {"a": 7.334, "b": 7.123, "c": 7.317, "beta": 118.73}, "sites": [["Ti", "4c", 0.25, 0.25, 0], ["P", "4e", 0, 0.1286, 0.25], ["O", "8f", 0.1034, 0.2538, 0.1567], ["O", "8f", 0.1644, -0.0027, 0.9199], ["F", "4e", 0, 0.6685, 0.25]], "relaxed_in": "r²SCAN", "starting_structure": "a calculated one from the Materials Project"}, "ground_state": {"method": "r²SCAN", "program": "dft", "energy_above_hull_meV_per_atom": 0, "magnetic_order": "none"}, "notes_on_the_results": {"notes": ["The bands are r²SCAN's, corrected by a fit to HSE06's own levels at 43 k-points. Near the edges the fit misses a point that is left out of it by about 5 meV, on average.", "The bands have a gap of 4.30 eV, against a gap of 3.02 eV in r²SCAN with spin–orbit coupling.", "Within 0.3 eV of their top, the valence bands have maxima at Γ (one valley), at the zone-boundary point k = (0.5, 0.5, −0.5) (2 valleys, 0.23 eV lower) and at the zone-boundary point k = (0.5, 0.5, −0.5) (2 valleys, 0.28 eV lower). Here k is in the reciprocal axes of the conventional cell. Valleys with a barrier of under 15 meV between them count as one.", "The highest power factor is sought among the dopings of 10¹⁷ to 10²¹ per cm³ that give the coefficient the carriers' own sign, and leave the Fermi level within 0.5 eV of the gap. At 300, 600 and 900 K it is still rising at one of those limits."]}, "run_times": {"this_property": ["r²SCAN+SOC single point with band energies, 5 runs (14 atoms, 60 k-points): from 7 s (bands at 12 k-points) to 21 s (bands at 90 k-points) on 16 vCPUs (AMD EPYC), summing to 68 s.", "Gaussian-process model of a hybrid's correction to the bands, 3 runs: 1 to 2 s each on 4 vCPUs (AMD EPYC), summing to 4 s.", "HSE06+SOC single point with band energies, 2 runs (14 atoms, 30 k-points, light settings): 54 s (bands at 18 k-points) and 54 s (bands at 13 k-points) on 16 vCPUs (AMD EPYC).", "BoltzTraP2, band interpolation and Boltzmann transport (14 atoms, 12 bands, 215 irreducible k-points): 4 s on 4 vCPUs (AMD EPYC).", "BoltzTraP2, band interpolation and search for valleys (14 atoms, 12 bands, 215 irreducible k-points): 2 s on 4 vCPUs (AMD EPYC).", "Together these used 48 vCPU-minutes."]}}